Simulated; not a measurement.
{"formula": "Cs2KNpCl6", "space_group": "R-3m", "property": "relaxed structure and formation energy", "method": {"name": "r²SCAN+rVV10", "program": "dft", "known_error": "On compounds of Pa to Cm in our tests, with or without rVV10, it missed over 50 measured formation enthalpies by 0.07 to 0.08 eV per atom and 147 volumes by 2.2% on average."}, "notes": ["The values with spin–orbit coupling rest on a further run, with no atom moved and the spins started along c. All the others leave it out. With Pa to Cm we haven't tested the coupling's effect on the formation energy against measurement, and it can differ much between functionals and between programs.", "The hull is built from a list of measured and predicted phases of these elements, in the same method. Most of those were relaxed by a learned potential and then loosely by DFT, which in a few left the potential's cell as it was.", "In our tests the cohesive energies of Th to Cm missed by up to 1 eV per atom.", "The formation energy is relative to bcc Cs, bcc K, α-Np and Cl₂ molecules.", "Our list of phases has no other structure of this formula, so none was compared.", "A partly filled 5f shell has several states in r²SCAN, and a calculation can end in one that is up to 0.1 eV per atom above the lowest, with another gap and another ranking of the magnetic orders.", "The moments on neptunium are the spins alone, without the orbital moment, which opposes the spin and is usually as large or larger. The real moments on neptunium, and their order, may be quite different, or they may vanish.", "Neptunium has no stable isotope, so this crystal is radioactive.", "r²SCAN+rVV10 can choose the wrong magnetic order, or give one to a crystal that really has none."], "caution": "Some of these results are doubtful; see the notes after them.", "values": {"formation_energy_eV_per_atom": -2.402, "energy_above_hull_meV_per_atom": 38, "cohesive_energy_eV_per_atom": 3.93, "band_gap_eV": 1.85, "gap_is_direct": true, "least_direct_gap_eV": 1.85, "density_g_per_cm3": 3.5, "volume_Å3_per_atom": 35.85, "magnetic_order": "ferromagnetic", "kind_of_order_is_decided_in_this_method": false, "net_moment_μB_per_formula_unit": 4.0, "formation_energy_with_spin_orbit_eV_per_atom": -2.38, "band_gap_with_spin_orbit_eV": 1.81, "dimensions_of_bonding": 3, "is_polar": false, "nearest_neighbours_Å": {"Np–Cl": 2.71, "K–Cl": 2.93, "Cs–Cl": 3.83}, "neighbours": {"Cs": "12 Cl (3 at 3.83, 6 at 3.99 and 3 at 4.15 Å) [CsCl₁₂ cuboctahedron]", "K": "6 Cl at 2.93 Å [KCl₆ octahedron]", "Np": "6 Cl at 2.71 Å [NpCl₆ octahedron]", "Cl": "1 Np at 2.71 Å, 1 K at 2.93 Å and 4 Cs (1 at 3.83, 2 at 3.99 and 1 at 4.15 Å)"}, "lowest_mixture_of_other_formulas": [{"formula": "Cs2NpCl5", "space_group": "Pnma", "share_of_atoms": 0.4, "formation_energy_eV_per_atom": -2.477, "structure_is_by_analogy": true}, {"formula": "K2NpCl5", "space_group": "Pnma", "share_of_atoms": 0.4, "formation_energy_eV_per_atom": -2.452, "structure_is_by_analogy": true}, {"formula": "CsCl", "space_group": "Pm-3m", "share_of_atoms": 0.2, "formation_energy_eV_per_atom": -2.341, "structure_is_from": "the Materials Project"}], "energy_above_that_mixture_meV_per_atom": 38}, "structure": {"cell": {"a": 7.962, "c": 19.593}, "sites": [["Cs", "6c", 0, 0, 0.2565], ["K", "3a", 0, 0, 0], ["Np", "3b", 0, 0, 0.5], ["Cl", "18h", 0.158, 0.842, 0.5825]], "relaxed_in": "r²SCAN+rVV10", "before_relaxation": {"source": "a calculated one from the Open Quantum Materials Database", "space_group": "R-3m", "cell": {"a": 8.079, "c": 19.759}, "sites": [["Cs", "6c", 0, 0, 0.2592], ["K", "3a", 0, 0, 0], ["Np", "3b", 0, 0, 0.5], ["Cl", "18h", 0.1561, 0.8439, 0.5821]]}}, "notes_on_the_results": {"notes": ["DFT reaches this structure both by itself and after a learned potential has taken the relaxation's first steps. No distortion of lower symmetry was looked for, except any that an order of spins or orbitals brings, so the crystal may be unstable against one.", "The magnetic order is undecided, since the lowest states are too close to rank with confidence. The spins lie 8.0 Å or more apart and hardly couple, so they would be paramagnetic at all but the lowest temperatures.", "The band gap is direct, at Γ. Both edges of the gap belong to the majority spin. The conduction bands are as low at the zone-boundary point k = (0, 0, 1.5), to within 0.01 eV. r²SCAN puts the filled 5f levels of neptunium too high and the empty ones too low, so the real gap may be much wider than r²SCAN's, as it was by 1.5 to 2 eV in our tests of three dioxides. Here k is in the reciprocal axes of the conventional cell."]}, "run_times": {"relaxation_and_ground_state": ["The learned potential PET-OMat, first guess at the structure, which DFT may not use (10 atoms): 16 s on 4 vCPUs (AMD EPYC).", "r²SCAN+rVV10 single point, 6 runs (spin-polarised): from 53 s (10 atoms, 3×3×3 k-mesh, light settings) to 89 s (20 atoms, 16 k-points, light settings) on 4 vCPUs (Intel Xeon), summing to 6.8 min.", "r²SCAN+rVV10 single point, 5 runs (spin-polarised, light settings): from 34 s (20 atoms, 16 k-points) to 1.7 min (40 atoms, 16 k-points) on 16 vCPUs (Intel Xeon), summing to 4.8 min.", "r²SCAN+rVV10 relaxation, 4 runs (spin-polarised): from 52 s (10 atoms, 128 k-points, 2 steps) to 12 min (40 atoms, 32 k-points, 2 steps) on 16 vCPUs (Intel Xeon), summing to 16 min.", "r²SCAN+rVV10 relaxation (10 atoms, 16 k-points, spin-polarised, 4 steps): 3.0 min on 4 vCPUs (Intel Xeon).", "r²SCAN+rVV10 single point with band energies, 2 runs (10 atoms, 128 k-points, spin-polarised): 27 s (bands at 6 k-points) and 32 s (bands at 39 k-points) on 16 vCPUs (Intel Xeon).", "r²SCAN+rVV10 single point with band energies (10 atoms, 16 k-points, bands at 9 k-points, spin-polarised): 91 s on 4 vCPUs (Intel Xeon).", "r²SCAN+rVV10+SOC single point with band energies (10 atoms, 16 k-points, bands at 9 k-points): 36 s on 16 vCPUs (AMD EPYC).", "Together these used 6.8 vCPU-hours."]}}